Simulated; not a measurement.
{"material": "amorphous SiO₂/largely crystalline HfO₂ with an oxide layer of Ho", "family": "dipole layers between amorphous silica and largely crystalline hafnia", "design": {"dopant": "Ho", "codopant": null, "share": 50}, "added_cations_1e14_per_cm2": {"Ho": 7.26}, "method": "Learned potentials made this structure. NEP89 quenched the two films, and PET-MAD relaxed them, and then, with every mass set to 25 u, melted the middle of the stack at 5000 K, held it at 3200 K for 4.5 ps, cooled it to 1400 K in 9 ps and then to 100 K, and relaxed it. r²SCAN in our DFT code at 500 eV (PAW, Γ point, dipole correction) then relaxed it for up to 12 steps, towards 0.12 eV/Å. Atoms tagged 0 stayed where the potentials put them, and those tagged 2 moved as one body. The undoped stacks' and crystalline oxides' values were calculated beforehand in our DFT code, with the same PAW files. A threshold shift is the vacuum step of a blank, which is the same stack with a layer of HfO₂, less this stack's. The learned potential is poor for open 4f shells, so it melted Y in place of Ho, and only the DFT relaxation tells the two apart. There Ho is trivalent, with its 4f electrons held in the core, so their levels are left out of the gap.", "check_against_measurements": "This method missed its check: for six elements, differences between mean shifts were 0.32 V off, where 0.25 was allowed and predicting no change gives 0.44. That supports a large change's direction, and not its size. The other quantities are unchecked. No measured shift was compared for Ho.", "limits": "There is no silicon channel, gate metal or fixed charge, and the layer was put at the interface by hand. The potentials have no explicit long-range electrostatics. PET-MAD's energies favour large dipoles more than r²SCAN's do, so it probably exaggerates differences between layers. The slab's free faces can set its gap. The melt's height is fixed by an assumed volume for each oxide, which the added thickness mostly repeats.", "note": "This is one small glass. Its step scatters from glass to glass by 0.6 to 1.2 V, depending on the layer, so only the mean of many is a prediction. A state's shares are as our DFT code divides it among the atoms, and another division would give other shares.", "caution": "Some of these results are doubtful; see the notes after them.", "zero_of_the_shifts": "The blank only adds HfO₂ to HfO₂, which should shift nothing, yet its vacuum step lies 0.26 ± 0.05 V from that of the stack with no layer, for an unknown cause. So the zero of these shifts is unsure by about that much, and those from the blank were mostly more negative than the measured ones.", "threshold_shift_of_all_cells_V": {"mean": -0.288, "standard_error": 0.065, "cells": 128, "mean_from_the_stack_with_no_layer": -0.023}, "r2SCAN": {"vacuum_step_hafnia_less_silica_eV": -1.063, "slab_gap_eV": 4.142, "highest_filled_state_shares": {"Si": 0.0, "O": 0.94, "Hf": 0.04, "Ho": 0.02}, "lowest_empty_state_shares": {"Si": 0.01, "O": 0.4, "Hf": 0.44, "Ho": 0.15}, "threshold_shift_V": -0.204, "largest_force_left_eV_per_angstrom": 1.229, "dopants": {"Ho": {"effective_coordination_number": 5.66, "oxygen_bond_angstrom": 2.277, "share_of_its_oxygens_on_Si": 0.45, "share_of_its_oxygens_on_Hf": 0.52}}, "Si_O_Si_bridges": 42, "oxygens_on_one_Si": 12, "O_O_bonds": 0}, "structure_from_the_learned_potentials": {"cell_angstrom": [10.5, 10.5, 29.0], "elements": "Si O Si O O O O O O Si O O Si O O O Si O O O Si O O O Si O O O O O Si O Si Si Si Si Si Si O O O O O Si Si O O O Si O O Si O Si Si O O Si O Si O O O O Si O O O O O Si O O O O Hf O O O O Hf O O Hf O Hf Hf O O O O O Hf O Hf O Hf O Hf Hf Hf O Hf O Hf O Hf O Hf O O Hf O O Hf O Hf O O O O O O Hf Hf Hf Hf O O O O Hf O O O O O O O O O Hf O O O O O O Ho O Ho O O Ho Ho O O O Ho Ho O Ho Ho O", "tags": "11010110011110111000000011111010111100011100100100101001100110111001000112222112122212121111211211121212221122211211221112111221122222221111221211111111111111111111", "positions_angstrom": [[2.392, 5.497, 13.882], [2.147, 4.008, 14.471], [9.562, 9.841, 6.442], [10.489, 8.484, 12.015], [8.583, 8.67, 5.833], [8.822, 0.792, 17.939], [3.835, 1.28, 12.454], [3.155, 3.699, 7.997], [9.185, 4.072, 5.737], [4.002, 5.731, 11.418], [2.576, 10.356, 10.479], [1.199, 1.405, 12.03], [7.895, 8.326, 9.575], [2.905, 9.26, 7.729], [4.422, 8.768, 9.841], [5.923, 3.471, 9.993], [2.845, 9.094, 9.439], [1.441, 1.63, 7.432], [7.373, 2.01, 5.916], [2.531, 6.176, 7.447], [7.741, 3.559, 6.368], [5.068, 5.57, 7.726], [2.299, 7.861, 5.506], [6.284, 1.317, 8.188], [2.558, 0.425, 12.039], [1.47, 2.868, 9.748], [9.432, 7.856, 9.636], [7.966, 4.863, 10.99], [10.118, 0.999, 10.052], [8.574, 0.166, 7.458], [8.625, 0.681, 10.656], [7.752, 3.458, 8.023], [5.39, 8.292, 11.091], [6.879, 2.563, 9.056], [6.592, 4.057, 11.393], [6.755, 9.35, 13.715], [7.122, 0.737, 6.931], [2.515, 6.272, 5.829], [0.587, 4.054, 7.452], [2.108, 9.878, 13.239], [6.846, 3.127, 12.718], [3.6, 5.572, 9.863], [2.121, 0.061, 5.528], [1.067, 1.28, 5.863], [9.523, 4.913, 11.536], [4.037, 5.784, 5.352], [10.129, 0.573, 5.529], [1.639, 8.024, 9.871], [3.575, 5.255, 8.281], [0.416, 9.106, 6.953], [0.035, 6.005, 10.898], [7.108, 8.424, 6.532], [9.393, 5.128, 13.126], [5.492, 5.781, 6.166], [1.964, 9.177, 6.403], [7.907, 9.878, 10.048], [8.743, 0.736, 12.253], [1.657, 3.068, 8.169], [7.347, 8.009, 8.092], [0.466, 2.174, 10.788], [6.751, 7.61, 10.498], [6.373, 9.893, 6.373], [4.389, 7.25, 11.833], [2.767, 5.243, 12.316], [0.204, 7.647, 10.654], [0.985, 2.749, 5.154], [1.237, 5.369, 5.281], [7.799, 1.971, 10.213], [6.233, 7.219, 5.9], [6.572, 4.59, 5.84], [0.334, 4.105, 5.851], [5.965, 9.281, 12.255], [5.91, 9.288, 18.074], [2.28, 8.043, 22.025], [0.516, 3.11, 23.84], [4.028, 6.93, 22.312], [5.774, 5.523, 21.826], [0.48, 1.004, 20.138], [3.961, 1.527, 20.161], [7.533, 0.303, 23.777], [5.705, 0.172, 19.708], [4.024, 3.114, 23.839], [0.523, 0.301, 23.783], [4.022, 1.679, 22.314], [6.508, 4.238, 18.121], [0.528, 6.927, 22.319], [9.761, 5.083, 19.836], [7.52, 3.112, 23.836], [7.82, 7.002, 16.815], [0.88, 4.046, 19.868], [7.373, 9.453, 20.062], [9.356, 8.703, 18.737], [9.271, 4.262, 23.413], [5.668, 1.467, 17.985], [5.613, 5.392, 19.525], [2.267, 0.266, 21.829], [9.134, 0.016, 19.693], [4.904, 4.095, 15.699], [7.591, 2.306, 18.088], [2.27, 4.262, 23.414], [2.356, 0.317, 19.809], [5.772, 2.794, 22.018], [0.486, 7.753, 17.96], [4.021, 5.553, 23.78], [0.518, 1.676, 22.311], [4.035, 8.362, 23.84], [7.405, 7.945, 18.564], [2.282, 2.784, 17.183], [5.773, 4.263, 23.408], [7.528, 8.362, 23.838], [5.779, 8.046, 22.017], [8.366, 4.961, 16.937], [3.96, 4.263, 18.977], [9.271, 5.522, 21.833], [2.346, 5.345, 19.677], [7.489, 1.518, 20.13], [9.281, 9.515, 23.409], [9.282, 8.044, 22.025], [3.997, 6.606, 20.21], [9.79, 6.041, 18.066], [2.173, 6.543, 18.054], [0.533, 8.359, 23.846], [8.91, 3.726, 18.638], [0.97, 3.114, 15.731], [4.293, 2.987, 17.173], [7.524, 1.678, 22.308], [5.781, 9.512, 23.409], [7.456, 6.472, 19.993], [8.342, 8.878, 13.841], [5.776, 0.27, 21.826], [7.519, 5.555, 23.786], [7.528, 6.929, 22.313], [4.025, 0.303, 23.782], [2.27, 2.79, 22.028], [9.277, 0.269, 21.822], [2.265, 5.518, 21.83], [1.703, 9.281, 18.657], [7.845, 2.945, 16.21], [10.04, 4.502, 15.826], [3.625, 8.887, 16.367], [0.522, 5.551, 23.79], [2.28, 9.512, 23.414], [0.384, 8.138, 15.986], [9.27, 2.797, 22.02], [0.595, 6.694, 20.193], [4.241, 1.507, 15.737], [5.523, 6.708, 18.018], [1.128, 6.5, 14.028], [10.216, 10.274, 13.343], [6.432, 0.377, 14.29], [8.585, 3.264, 14.167], [10.379, 1.828, 14.693], [5.942, 8.389, 14.78], [5.044, 2.256, 13.877], [9.435, 6.86, 14.507], [10.081, 3.377, 11.414], [4.021, 9.558, 19.931], [3.578, 6.375, 14.615], [5.654, 6.264, 15.602], [5.326, 10.199, 16.15], [5.322, 4.929, 11.91], [2.343, 8.268, 14.783], [3.779, 8.092, 18.391], [7.602, 5.326, 15.017]]}, "structure_after_r2SCAN": {"cell_angstrom": [10.5, 10.5, 29.0], "elements": "Si O Si O O O O O O Si O O Si O O O Si O O O Si O O O Si O O O O O Si O Si Si Si Si Si Si O O O O O Si Si O O O Si O O Si O Si Si O O Si O Si O O O O Si O O O O O Si O O O O Hf O O O O Hf O O Hf O Hf Hf O O O O O Hf O Hf O Hf O Hf Hf Hf O Hf O Hf O Hf O Hf O O Hf O O Hf O Hf O O O O O O Hf Hf Hf Hf O O O O Hf O O O O O O O O O Hf O O O O O O Ho O Ho O O Ho Ho O O O Ho Ho O Ho Ho O", "tags": "11010110011110111000000011111010111100011100100100101001100110111001000112222112122212121111211211121212221122211211221112111221122222221111221211111111111111111111", "positions_angstrom": [[2.445, 5.115, 13.89], [2.276, 3.653, 14.58], [9.562, 9.841, 6.442], [10.595, 7.93, 12.078], [8.583, 8.67, 5.833], [8.922, 0.759, 17.356], [3.896, 1.256, 12.252], [3.155, 3.699, 7.997], [9.185, 4.072, 5.737], [3.99, 5.612, 11.424], [2.57, 10.376, 10.311], [1.25, 1.38, 11.957], [7.833, 8.264, 9.609], [2.905, 9.26, 7.729], [4.33, 8.622, 9.763], [5.908, 3.434, 9.944], [2.792, 9.056, 9.381], [1.441, 1.63, 7.432], [7.373, 2.01, 5.916], [2.531, 6.176, 7.447], [7.741, 3.559, 6.368], [5.068, 5.57, 7.726], [2.299, 7.861, 5.506], [6.284, 1.317, 8.188], [2.606, 0.418, 11.879], [1.48, 2.813, 9.728], [9.36, 7.778, 9.717], [7.999, 4.825, 10.76], [10.145, 0.818, 9.989], [8.574, 0.166, 7.458], [8.649, 0.616, 10.651], [7.752, 3.458, 8.023], [5.27, 8.178, 11.007], [6.899, 2.535, 9.046], [6.636, 4.071, 11.278], [6.718, 9.264, 13.43], [7.122, 0.737, 6.931], [2.515, 6.272, 5.829], [0.587, 4.054, 7.452], [2.13, 9.76, 12.928], [6.909, 3.066, 12.514], [3.58, 5.532, 9.869], [2.121, 0.061, 5.528], [1.067, 1.28, 5.863], [9.573, 4.758, 11.238], [4.037, 5.784, 5.352], [10.129, 0.573, 5.529], [1.582, 7.994, 9.809], [3.575, 5.255, 8.281], [0.416, 9.106, 6.953], [0.113, 5.762, 10.487], [7.108, 8.424, 6.532], [9.557, 4.981, 12.816], [5.492, 5.781, 6.166], [1.964, 9.177, 6.403], [7.878, 9.804, 10.122], [8.864, 0.74, 12.246], [1.657, 3.068, 8.169], [7.347, 8.009, 8.092], [0.482, 2.02, 10.693], [6.654, 7.496, 10.459], [6.373, 9.893, 6.373], [4.222, 7.185, 11.827], [2.872, 4.879, 12.305], [0.22, 7.426, 10.539], [0.985, 2.749, 5.154], [1.237, 5.369, 5.281], [7.846, 1.902, 10.155], [6.233, 7.219, 5.9], [6.572, 4.59, 5.84], [0.334, 4.105, 5.851], [5.824, 9.286, 12.032], [5.75, 8.985, 17.485], [2.161, 7.918, 21.367], [0.398, 2.984, 23.182], [3.91, 6.804, 21.653], [5.655, 5.397, 21.168], [0.354, 0.945, 19.53], [3.962, 1.508, 19.488], [7.414, 0.177, 23.118], [5.607, -0.057, 19.095], [3.906, 2.988, 23.18], [0.404, 0.175, 23.124], [3.903, 1.553, 21.655], [5.994, 3.56, 18.025], [0.41, 6.801, 21.66], [9.566, 5.142, 19.161], [7.402, 2.987, 23.178], [7.774, 6.839, 16.162], [0.653, 4.033, 19.1], [7.298, 9.259, 19.406], [9.236, 8.573, 18.014], [9.152, 4.137, 22.755], [5.697, 1.095, 17.332], [5.408, 5.186, 18.978], [2.148, 0.141, 21.17], [9.077, -0.138, 19.063], [5.03, 3.825, 15.444], [7.525, 2.146, 17.519], [2.152, 4.136, 22.755], [2.214, 0.494, 18.909], [5.654, 2.668, 21.36], [0.421, 7.827, 17.191], [3.902, 5.428, 23.121], [0.4, 1.55, 21.653], [3.916, 8.236, 23.182], [7.301, 7.746, 17.924], [2.209, 1.857, 17.283], [5.655, 4.138, 22.749], [7.409, 8.237, 23.18], [5.66, 7.921, 21.358], [8.558, 4.783, 16.23], [3.623, 4.258, 18.299], [9.153, 5.397, 21.174], [2.107, 5.351, 19.044], [7.431, 1.31, 19.491], [9.163, 9.389, 22.751], [9.163, 7.918, 21.366], [3.863, 6.521, 19.565], [9.821, 5.994, 17.33], [2.002, 6.547, 17.395], [0.414, 8.234, 23.187], [8.569, 3.788, 18.05], [1.104, 2.508, 15.696], [4.345, 2.726, 16.953], [7.405, 1.553, 21.649], [5.662, 9.386, 22.75], [7.363, 6.286, 19.344], [8.292, 8.793, 13.41], [5.657, 0.144, 21.168], [7.401, 5.429, 23.127], [7.41, 6.804, 21.654], [3.906, 0.177, 23.123], [2.151, 2.665, 21.37], [9.158, 0.144, 21.163], [2.146, 5.392, 21.172], [1.527, 9.289, 17.962], [7.733, 2.819, 15.659], [10.182, 3.899, 15.456], [3.397, 8.787, 15.807], [0.404, 5.426, 23.132], [2.161, 9.386, 22.755], [0.298, 8.312, 15.172], [9.152, 2.671, 21.361], [0.436, 6.664, 19.565], [4.052, 1.381, 15.357], [5.473, 6.407, 17.394], [1.174, 6.109, 13.989], [10.316, 10.05, 13.347], [6.424, 0.274, 14.035], [8.796, 2.945, 13.702], [10.509, 1.367, 14.56], [5.887, 8.249, 14.411], [5.101, 2.229, 13.709], [9.478, 6.865, 13.882], [9.99, 3.18, 11.233], [3.808, 9.572, 19.152], [3.643, 6.072, 14.451], [5.774, 6.051, 15.144], [5.108, 10.044, 15.673], [5.448, 5.034, 11.821], [2.413, 7.975, 14.168], [3.673, 7.95, 17.777], [7.681, 5.105, 14.447]]}, "notes_on_the_results": {"known_limit": "Where our DFT code holds a lanthanide's 4f shell in the core, it uses pslibrary's PAW files with an added f projector. That projector was set by agreement with VASP, so a repeat in VASP isn't wholly independent. "}, "run_times": ["melt and quench of 2 cells with the learned potential PET-MAD, 64 runs (164 atoms): 2,412 to 5,199 s each on 4 vCPUs (AMD EPYC, Intel Xeon).", "r²SCAN relaxation in our DFT code, 128 runs (164 atoms): 117 to 1,041 s each on 16 vCPUs (AMD EPYC, Intel Xeon).", "HSE06 single point in our DFT code, 4 runs (164 atoms): 493 to 879 s each on 16 vCPUs (AMD EPYC, Intel Xeon)."]}